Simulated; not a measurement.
{"formula": "Ca3Zn3Te2O12", "space_group": "Ia-3d", "property": "point defect", "of": {"defect": "O vacancy"}, "method": {"name": "r²SCAN supercell at one k-point, searched from several starting structures in PBEsol, corrected for its size, and set against HSE06's band edges", "program": "VASP 6.6.1, with our DFT code for the band edges and the permittivity, and pydefect 0.10.1 for the correction", "known_error": "Seven anion vacancies' levels were 0.6 eV from measured ones on average; formation energies were 0.5 eV off for Schottky and Frenkel pairs, nearly all in halides, and a like calculation of neutral oxygen vacancies was 0.8 eV off."}, "notes": ["Charges from +2 to 0 were calculated, in a supercell of 80 atoms whose images lie 10.9 Å apart. There, at one mean-value k-point, away from Γ, VASP relaxed seven defect structures with PBEsol, and then, with r²SCAN, the best at each charge that the defect held. A relaxation stops, often at its first step in the second functional, once it is predicted to gain under 4 meV more in the first or 8 meV in the second, and that gain is counted. One that runs out of steps may have up to 50 meV left. The size correction (after Kumagai and Oba) uses a static permittivity of 10.1.", "The remaining notes are on the crystal's structure and ground state.", "The gap in r²SCAN is typically 20 to 30% too narrow, by our tests."], "caution": "Some of these results are doubtful; see the notes after them.", "structure": {"cell": {"a": 12.575}, "sites": [["Ca", "24c", 0.125, 0, 0.25], ["Zn", "24d", 0.375, 0, 0.25], ["Te", "16a", 0, 0, 0], ["O", "96h", 0.0268, 0.0499, 0.6429]], "relaxed_in": "r²SCAN", "starting_structure": "a measured one from the Crystallography Open Database"}, "values": {"host_band_gap_eV": 4.23, "stable_charges": [2, 1, 0], "further_charges_may_be_stable": true, "transition_levels": [{"charges": "+2/+1", "above_valence_band_eV": 2.03, "below_conduction_band_eV": 2.2}, {"charges": "+1/0", "above_valence_band_eV": 2.25, "below_conduction_band_eV": 1.98}], "formation_energy_with_fermi_level_at_valence_band_top_eV": {"+2": -2.69, "+1": -0.66, "0": 1.59}, "formation_energy_with_fermi_level_in_mid_gap_eV": 1.46, "growth_for_these_energies": {"favours_the_defect": "most", "chemical_potentials_from_elements_at_0_K_eV": {"O": -2.02}, "in_equilibrium_with": ["elemental Te", "solid Ca₃TeO₆ (structure by analogy)", "solid ZnO from the Materials Project"]}, "opposite_growth": {"chemical_potentials_from_elements_at_0_K_eV": {"O": -1.1}, "in_equilibrium_with": ["O₂ gas at 1000 K and 1 bar"], "adds_to_formation_energy_eV": 0.93}, "unpaired_electrons": {"+2": 0, "+1": 1, "0": 0}, "capture_of_a_carrier": {"charge_before": 2, "captures": "electron", "zero_phonon_line_eV": 2.2, "relaxation_energy_eV": 1.29, "mean_phonon_energy_meV": 46, "huang_rhys_factor": 28.1, "classical_barrier_to_nonradiative_capture_eV": 0.16, "emission_peak_if_radiative_eV": 0.91, "emission_width_at_300_K_eV": 0.68}}, "ground_state": {"method": "r²SCAN", "program": "our DFT code", "energy_above_hull_meV_per_atom": 0, "magnetic_order": "none"}, "notes_on_the_results": {"notes": ["Aligned by the mean electrostatic potential, HSE06's valence-band top lies 0.88 eV below r²SCAN's, and its conduction-band bottom 0.35 eV above r²SCAN's, whose gap is 3.00 eV with the supercell's settings. These values leave out spin–orbit coupling, which hardly changes the ground state's gap. Unless it is said below, a deep level stays put while those edges move, so its depth changes by that edge's shift.", "At a charge of +2, its nearest Zn (at first 1.93 Å away) moves about 0.5 Å outwards, and its nearest Te (at first 1.93 Å away) moves about 0.25 Å outwards. At a charge of +1, with one unpaired electron and 86% of the atoms' spin on one Te and four O, its nearest Zn (at first 1.93 Å away) moves about 0.4 Å outwards, and its nearest Te (at first 1.93 Å away) moves about 0.05 Å outwards. At a charge of 0, its nearest Zn (at first 1.93 Å away) moves by under 0.05 Å on average, and its nearest Te (at first 1.93 Å away) moves about 0.2 Å inwards.", "At a charge of +2 the defect can capture an electron from the conduction-band bottom, which frees 2.20 eV. The atoms then move, by 3.4 amu^½ Å in mass-weighted distance, and give 1.29 eV to phonons, so the emission peaks at 0.91 eV. Of that relaxation, 0.32 eV is the correction for the cell's size, mostly for the ions' polarisation beyond it. The motion and its forces are only those within the cell. By the forces that set off that motion, the phonons' mean energy is 46 meV, and so the Huang–Rhys factor is 28. That makes the band 0.57 eV wide at half its height in the cold, and 0.68 eV at 300 K. The two states' parabolas cross 0.16 eV up, which is the classical barrier to capture without light. Any error in HSE06's gap passes into these energies. Stiff modes rule the phonons' mean energy, so the Huang–Rhys factor is a lower bound. In our tests in GaN, this method's emission peaks were 0.15 to 0.9 eV too low.", "No run was made at a negative charge, since the search stops where PBEsol shows no level of the defect's own for more electrons, so such a state isn't ruled out.", "O₂ is taken as no richer than at 1000 K and 1 bar, and all else is at 0 K. With the Fermi level less than 1.35 eV above the valence-band top its energy is below zero, so it would form until it had pushed the Fermi level back.", "The charge +1 is stable by only 0.11 eV, which is within this method's error, so it may not be stable at all. HSE06 often makes so wide a gap too narrow, by a few tenths of an eV or, in the widest, by over 2 eV, so levels may lie further from one edge or both than is given, and one just inside the true gap may be missed. The edges' error also passes into the formation energies of charged states, and of those with a shallow or localised carrier."]}, "run_times": {"this_property": ["Our DFT code, r²SCAN single point (80 atoms, 3×3×3 k-mesh): 11 s on 16 vCPUs (AMD EPYC).", "Our DFT code, HSE06 single point (80 atoms, 2×2×2 k-mesh): 2.8 min on 32 vCPUs (AMD EPYC).", "Our DFT code, r²SCAN single point with band energies (80 atoms, 3×3×3 k-mesh, bands at 4 k-points): 17 s on 16 vCPUs (AMD EPYC).", "Our DFT code, r²SCAN DFPT Γ-point phonons, permittivity and Born charges with their ground state (80 atoms, 3×3×3 k-mesh, further k-points of its own for the field's response): 24 min on 16 vCPUs (Intel Xeon).", "pydefect, finite-size charge corrections, 8 runs: 2 to 3 s each on 4 vCPUs (AMD EPYC), summing to 21 s.", "Its runs, timed or not, include those on the perfect crystal, and any on an element, but not those behind its hull of competing phases."]}}